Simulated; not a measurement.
{"formula": "Ba4CuAu3", "space_group": "Pmm2", "property": "electric field gradients and quadrupole couplings", "method": {"name": "r²SCAN", "program": "dft", "known_error": "These runs use's own PAW data, which differ from the ground state's."}, "notes": ["The gradients are for atoms at rest. Vzz is the tensor's principal value of largest size. A coupling is the size of eQVzz/h, for the isotope's tabulated quadrupole moment Q (Stone, IAEA, INDC(NDS)-0833, 2021). A site's number counts its element's sites in the structure's order.", "Spin–orbit coupling is left out, which can move the gradients at and beside Au. In our tests it moved some heavy elements' by next to nothing, and Bi's in Bi₂Se₃ by over half."], "caution": "Some of these results are doubtful; see the notes after them.", "values": {"sites": {"Ba1": {"Vzz_1e21_V_per_m2": 5.79, "asymmetry": 0.4, "isotope": "137Ba", "quadrupole_coupling_size_MHz": 33.0, "highest_NQR_line_MHz": 16.9}, "Ba2": {"Vzz_1e21_V_per_m2": 4.43, "asymmetry": 0.55, "isotope": "137Ba", "quadrupole_coupling_size_MHz": 25.3, "highest_NQR_line_MHz": 13.2}, "Ba3": {"Vzz_1e21_V_per_m2": -2.81, "asymmetry": 0.94, "isotope": "137Ba", "quadrupole_coupling_size_MHz": 16.0, "highest_NQR_line_MHz": 9.11}, "Ba4": {"Vzz_1e21_V_per_m2": -2.01, "asymmetry": 0.79, "isotope": "137Ba", "quadrupole_coupling_size_MHz": 11.5, "highest_NQR_line_MHz": 6.31}, "Cu": {"Vzz_1e21_V_per_m2": 3.47, "asymmetry": 0.87, "isotope": "63Cu", "quadrupole_coupling_size_MHz": 18.5, "highest_NQR_line_MHz": 10.3}, "Au1": {"Vzz_1e21_V_per_m2": 17.5, "asymmetry": 0.77, "Vzz_axis": "along a", "isotope": "197Au", "quadrupole_coupling_size_MHz": 231, "highest_NQR_line_MHz": 127}, "Au2": {"Vzz_1e21_V_per_m2": 10.2, "asymmetry": 0.09, "Vzz_axis": "along a", "isotope": "197Au", "quadrupole_coupling_size_MHz": 134, "highest_NQR_line_MHz": 67.3}, "Au3": {"Vzz_1e21_V_per_m2": 10.1, "asymmetry": 0.01, "Vzz_axis": "along a", "isotope": "197Au", "quadrupole_coupling_size_MHz": 133, "highest_NQR_line_MHz": 66.7}}}, "structure": {"cell": {"a": 4.556, "b": 4.808, "c": 12.24}, "sites": [["Ba", "1a", 0, 0, 0], ["Ba", "1b", 0, 0.5, 0.2718], ["Ba", "1c", 0.5, 0, 0.4979], ["Ba", "1d", 0.5, 0.5, 0.7725], ["Cu", "1a", 0, 0, 0.6902], ["Au", "1b", 0, 0.5, 0.5741], ["Au", "1c", 0.5, 0, 0.2141], ["Au", "1d", 0.5, 0.5, 0.0563]], "relaxed_in": "r²SCAN", "starting_structure": "a calculated one from the Alexandria database"}, "ground_state": {"method": "r²SCAN", "program": "dft", "energy_above_hull_meV_per_atom": 25, "magnetic_order": "none"}, "notes_on_the_results": {"notes": ["By Löwdin's projections in the DFT code, Au1's d orbitals hold 9.71 electrons, and dxy + dx²−y² − (dxz + dyz)/2 − dz² is 0.00, with z along the axis of Vzz; Au2's d orbitals hold 9.71 electrons, and dxy + dx²−y² − (dxz + dyz)/2 − dz² is 0.00, with z along the axis of Vzz; Au3's d orbitals hold 9.71 electrons, and dxy + dx²−y² − (dxz + dyz)/2 − dz² is 0.00, with z along the axis of Vzz. These counts move charge from anions to cations, so they compare only between sites with like neighbours, and to about 0.03 electron. A positive imbalance makes Vzz more positive, but uneven p orbitals, which aren't counted, often outweigh it.", "The gradient at Au1, Au2 and Au3 is less sure than the known error says. Those of linear gold(I) were 11 to 38% too small, and those of square-planar gold(III) up to 1.9 mm/s off, most of all where the measured one is near zero.", "At Ba1, Ba2, Ba3, Ba4 and Cu, a coarser mesh of k-points may change the gradient by up to a quarter, or by 0.04 × 10²¹ V/m² where it is small.", "Where the asymmetry is near 1, Vzz's sign and axis say little."]}, "run_times": {"this_property": ["r²SCAN single point with electric field gradients (8 atoms, 1,540 k-points): 4.7 min on 4 vCPUs (Intel Xeon).", "r²SCAN single point with electric field gradients on a coarser k-mesh as a check (8 atoms, 704 k-points): 2.0 min on 4 vCPUs (Intel Xeon).", "r²SCAN single point (8 atoms, 336 k-points): 69 s on 4 vCPUs (AMD EPYC).", "Together these used 32 vCPU-minutes."]}}